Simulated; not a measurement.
{"material": "amorphous SiO₂/largely crystalline HfO₂ with an oxide layer of 75% Ti and 25% Y", "family": "dipole layers between amorphous silica and largely crystalline hafnia", "design": {"dopant": "Ti", "codopant": "Y", "share": 25}, "added_cations_1e14_per_cm2": {"Ti": 5.44, "Y": 1.81}, "method": "Learned potentials made this structure. NEP89 quenched the two films, and PET-MAD relaxed them, and then, with every mass set to 25 u, melted the middle of the stack at 5000 K, held it at 3200 K for 4.5 ps, cooled it to 1400 K in 9 ps and then to 100 K, and relaxed it. r²SCAN at 500 eV (PAW, Γ point, dipole correction) then relaxed it for up to 12 steps, towards 0.12 eV/Å. Atoms tagged 0 stayed where the potentials put them, and those tagged 2 moved as one body. The undoped stacks' and crystalline oxides' values were calculated beforehand in the DFT code, with the same PAW files. A threshold shift is the vacuum step of a blank, which is the same stack with a layer of HfO₂, less this stack's.", "check_against_measurements": "This method missed its check: for six elements, differences between mean shifts were 0.32 V off, where 0.25 was allowed and predicting no change gives 0.44. That supports a large change's direction, and not its size. The other quantities are unchecked. Measured with Ti alone, in other stacks: about +0.25 V for 1 nm of its oxide (Maeng et al., Applied Physics Letters 96, 082905, 2010). Measured with Y alone, in other stacks: −0.14 V for 0.1 nm of its oxide, and −0.22 V for 0.7 nm (Zheng et al., IEEE Transactions on Electron Devices, 2022).", "limits": "There is no silicon channel, gate metal or fixed charge, and the layer was put at the interface by hand. The potentials have no explicit long-range electrostatics. PET-MAD's energies favour large dipoles more than r²SCAN's do, so it probably exaggerates differences between layers. The slab's free faces can set its gap. The melt's height is fixed by an assumed volume for each oxide, which the added thickness mostly repeats.", "note": "This is one small glass. Its step scatters from glass to glass by 0.6 to 1.2 V, depending on the layer, so only the mean of many is a prediction. A state's shares are as the DFT code divides it among the atoms, and another division would give other shares.", "zero_of_the_shifts": "The blank only adds HfO₂ to HfO₂, which should shift nothing, yet its vacuum step lies 0.26 ± 0.05 V from that of the stack with no layer, for an unknown cause. So the zero of these shifts is unsure by about that much, and those from the blank were mostly more negative than the measured ones. This layer's mean shift is negative from the blank and positive from the stack with no layer, so the calculation doesn't show which way it moves a threshold.", "threshold_shift_of_all_cells_V": {"mean": -0.105, "standard_error": 0.063, "cells": 127, "mean_from_the_stack_with_no_layer": 0.158}, "r2SCAN": {"vacuum_step_hafnia_less_silica_eV": -0.029, "slab_gap_eV": 2.254, "highest_filled_state_shares": {"O": 0.95, "Si": 0.0, "Hf": 0.05, "Ti": 0.01, "Y": 0.0}, "lowest_empty_state_shares": {"O": 0.2, "Si": 0.01, "Hf": 0.0, "Ti": 0.78, "Y": 0.0}, "threshold_shift_V": -0.425, "largest_force_left_eV_per_angstrom": 0.044, "dopants": {"Ti": {"effective_coordination_number": 4.19, "oxygen_bond_angstrom": 1.87, "share_of_its_oxygens_on_Si": 0.59, "share_of_its_oxygens_on_Hf": 0.41}, "Y": {"effective_coordination_number": 5.95, "oxygen_bond_angstrom": 2.305, "share_of_its_oxygens_on_Si": 0.46, "share_of_its_oxygens_on_Hf": 0.69}}, "Si_O_Si_bridges": 39, "oxygens_on_one_Si": 19, "O_O_bonds": 0}, "structure_from_the_learned_potentials": {"cell_angstrom": [10.5, 10.5, 29.0], "elements": "O O Si Si Si O O O Si O O Si O O Si O Si O Si Si O O O O O Si O Si O O O O Si O Si Si O O Si O O O O Si O O O O O O Si O O Si O O O O O O Si O Si O Si Si O O O Si Si O O O O O O O Hf O O Hf O Hf O Hf Hf O Hf O Hf Hf O O Hf O O O Hf O O O O O O Hf O O Hf O O Hf O O Hf O Hf O Hf O Hf Hf Hf O Hf O Hf O O O Hf O O O O O O O O O Hf O O Hf O O O Ti Y O O Ti Ti O Ti O O O O O Ti O O O Ti Y O", "tags": "11100011100110011011101000011110000000100010011110101111001111101011100022111121112122111221121122212221122111211111211112212211121212112211111211111111111111111111111", "positions_angstrom": [[1.133, 7.736, 11.755], [0.391, 2.116, 12.29], [0.566, 6.442, 10.963], [5.177, 0.056, 6.817], [10.236, 8.836, 7.202], [8.065, 0.122, 8.516], [10.114, 0.005, 18.164], [1.445, 0.2, 10.659], [3.23, 9.635, 15.333], [1.141, 4.42, 7.596], [4.697, 5.555, 5.636], [2.454, 3.418, 15.934], [9.246, 0.859, 15.686], [2.021, 5.082, 5.231], [1.091, 3.98, 6.03], [9.419, 6.571, 11.164], [6.557, 1.591, 12.306], [6.965, 6.523, 6.779], [9.034, 10.001, 9.616], [4.833, 5.158, 9.385], [1.099, 6.343, 9.411], [5.476, 10.496, 8.38], [7.923, 6.829, 9.114], [4.266, 1.364, 6.418], [8.49, 2.088, 6.787], [3.159, 6.142, 5.762], [2.283, 10.496, 5.446], [5.176, 0.092, 9.968], [0.94, 5.031, 11.647], [1.688, 2.65, 9.923], [4.843, 6.778, 9.622], [9.384, 10.019, 6.407], [2.674, 8.983, 5.96], [4.204, 9.258, 6.537], [2.622, 1.268, 6.43], [8.585, 3.684, 6.443], [8.774, 4.814, 7.624], [2.877, 6.382, 7.349], [2.274, 1.166, 9.613], [6.706, 0.15, 6.21], [2.934, 7.616, 5.078], [1.292, 8.655, 6.791], [9.46, 0.7, 10.592], [8.154, 0.487, 6.938], [1.854, 2.555, 5.851], [8.28, 8.952, 10.599], [3.248, 4.76, 9.313], [6.743, 6.99, 11.419], [5.634, 4.558, 10.663], [9.471, 7.399, 7.01], [4.116, 3.394, 13.395], [7.084, 4.106, 5.852], [5.134, 9.117, 10.668], [0.202, 0.654, 11.631], [6.25, 0.916, 10.867], [4.218, 7.142, 12.22], [10.009, 3.853, 5.597], [5.543, 4.683, 8.0], [2.26, 9.843, 14.041], [7.4, 2.966, 12.023], [8.131, 7.358, 10.603], [1.058, 2.874, 15.488], [3.706, 6.427, 13.617], [2.164, 1.002, 7.99], [5.187, 7.547, 11.001], [2.068, 5.464, 8.412], [2.307, 7.127, 14.139], [3.798, 0.913, 10.058], [5.212, 1.949, 13.195], [8.352, 6.4, 7.642], [6.032, 5.204, 6.526], [10.206, 9.215, 8.783], [9.439, 3.333, 22.278], [1.934, 10.193, 21.659], [10.236, 5.267, 20.31], [7.378, 0.64, 13.343], [2.441, 5.061, 16.249], [7.92, 5.408, 13.466], [3.376, 8.594, 22.107], [0.278, 8.517, 19.877], [7.684, 7.099, 18.741], [3.635, 8.418, 18.254], [10.018, 8.677, 23.922], [5.987, 3.802, 21.037], [1.964, 1.598, 23.584], [3.145, 1.557, 21.921], [8.778, 10.083, 14.315], [5.102, 5.728, 21.122], [3.584, 1.265, 18.383], [4.193, 3.375, 22.073], [8.751, 1.414, 22.073], [6.488, 3.255, 17.664], [7.271, 6.571, 15.752], [6.875, 4.749, 22.818], [5.979, 10.496, 20.9], [5.158, 3.806, 19.14], [9.83, 7.027, 22.036], [7.277, 7.74, 23.849], [6.001, 6.613, 22.897], [10.451, 6.634, 17.859], [9.944, 10.168, 21.782], [1.569, 3.549, 21.784], [2.045, 8.645, 23.737], [6.88, 2.014, 21.359], [2.468, 4.9, 19.892], [0.69, 6.92, 23.497], [1.788, 6.809, 21.799], [2.95, 3.012, 17.478], [6.088, 7.356, 19.847], [3.006, 7.996, 20.195], [1.957, 5.024, 23.807], [3.61, 5.022, 18.196], [10.403, 3.771, 18.15], [3.543, 0.425, 16.269], [8.239, 0.121, 17.804], [5.233, 9.19, 19.324], [8.784, 5.237, 22.038], [6.7, 3.132, 15.529], [0.618, 3.323, 19.913], [7.866, 8.278, 14.029], [0.646, 10.443, 19.846], [3.088, 5.17, 22.098], [0.576, 3.382, 23.478], [4.739, 6.57, 18.661], [8.447, 8.536, 22.444], [9.96, 1.416, 23.765], [1.177, 6.849, 19.774], [7.994, 4.567, 17.161], [2.57, 8.496, 16.314], [7.444, 10.33, 22.441], [1.179, 6.733, 16.221], [9.98, 5.207, 23.818], [5.573, 4.329, 13.448], [5.461, 8.385, 21.66], [7.496, 6.963, 21.419], [2.493, 10.106, 18.658], [4.006, 6.76, 23.159], [4.372, 0.017, 22.345], [5.239, 8.252, 16.906], [7.563, 10.234, 19.628], [8.89, 5.552, 18.62], [4.748, 9.401, 14.654], [4.548, 1.275, 20.156], [0.752, 10.266, 23.371], [10.384, 8.18, 14.725], [3.156, 2.799, 12.219], [9.986, 1.719, 20.391], [6.108, 8.253, 15.459], [5.564, 1.072, 15.315], [4.992, 6.556, 14.642], [5.469, 1.517, 17.489], [1.147, 8.537, 13.428], [8.707, 6.663, 14.56], [8.094, 2.057, 17.874], [1.572, 3.328, 11.596], [10.344, 10.07, 12.821], [3.279, 4.892, 13.384], [2.06, 1.82, 19.87], [7.73, 4.548, 20.18], [3.719, 2.946, 14.95], [6.222, 5.019, 15.299], [5.199, 4.766, 16.724], [2.352, 6.764, 18.038], [7.188, 9.854, 15.996], [6.799, 4.647, 12.143], [9.55, 3.011, 16.285], [10.1, 5.719, 15.342]]}, "structure_after_r2SCAN": {"cell_angstrom": [10.5, 10.5, 29.0], "elements": "O O Si Si Si O O O Si O O Si O O Si O Si O Si Si O O O O O Si O Si O O O O Si O Si Si O O Si O O O O Si O O O O O O Si O O Si O O O O O O Si O Si O Si Si O O O Si Si O O O O O O O Hf O O Hf O Hf O Hf Hf O Hf O Hf Hf O O Hf O O O Hf O O O O O O Hf O O Hf O O Hf O O Hf O Hf O Hf O Hf Hf Hf O Hf O Hf O O O Hf O O O O O O O O O Hf O O Hf O O O Ti Y O O Ti Ti O Ti O O O O O Ti O O O Ti Y O", "tags": "11100011100110011011101000011110000000100010011110101111001111101011100022111121112122111221121122212221122111211111211112212211121212112211111211111111111111111111111", "positions_angstrom": [[1.237, 7.722, 11.673], [0.487, 2.105, 12.264], [0.616, 6.425, 10.952], [5.177, 0.056, 6.817], [10.236, 8.836, 7.202], [8.065, 0.122, 8.516], [10.492, -0.014, 17.95], [1.534, 0.199, 10.596], [3.505, 9.648, 15.134], [1.141, 4.42, 7.596], [4.697, 5.555, 5.636], [2.749, 3.424, 15.777], [9.53, 0.83, 15.521], [2.021, 5.082, 5.231], [1.091, 3.98, 6.03], [9.476, 6.592, 11.166], [6.775, 1.602, 12.156], [6.965, 6.523, 6.779], [9.06, 10.031, 9.611], [4.857, 5.182, 9.38], [1.076, 6.325, 9.382], [5.476, 10.496, 8.38], [7.978, 6.848, 9.119], [4.266, 1.364, 6.418], [8.49, 2.088, 6.787], [3.159, 6.142, 5.762], [2.283, 10.496, 5.446], [5.233, 0.118, 9.959], [0.98, 5.028, 11.655], [1.769, 2.679, 9.94], [4.935, 6.805, 9.541], [9.384, 10.019, 6.407], [2.674, 8.983, 5.96], [4.204, 9.258, 6.537], [2.622, 1.268, 6.43], [8.585, 3.684, 6.443], [8.774, 4.814, 7.624], [2.877, 6.382, 7.349], [2.354, 1.203, 9.601], [6.706, 0.15, 6.21], [2.934, 7.616, 5.078], [1.292, 8.655, 6.791], [9.546, 0.739, 10.544], [8.154, 0.487, 6.938], [1.854, 2.555, 5.851], [8.332, 8.987, 10.612], [3.264, 4.805, 9.329], [6.804, 7.015, 11.388], [5.686, 4.57, 10.629], [9.471, 7.399, 7.01], [4.326, 3.361, 13.255], [7.084, 4.106, 5.852], [5.195, 9.145, 10.642], [0.308, 0.663, 11.565], [6.399, 0.911, 10.748], [4.264, 7.152, 12.09], [10.009, 3.853, 5.597], [5.543, 4.683, 8.0], [2.504, 9.848, 13.861], [7.603, 2.974, 11.827], [8.2, 7.395, 10.603], [1.369, 2.894, 15.264], [3.897, 6.402, 13.497], [2.164, 1.002, 7.99], [5.269, 7.57, 10.924], [2.068, 5.464, 8.412], [2.498, 7.092, 14.023], [3.878, 0.973, 10.049], [5.423, 1.952, 13.018], [8.352, 6.4, 7.642], [6.032, 5.204, 6.526], [10.206, 9.215, 8.783], [9.851, 3.324, 22.053], [2.345, 10.184, 21.435], [10.621, 5.249, 20.092], [7.595, 0.655, 13.193], [2.753, 5.065, 16.06], [8.105, 5.344, 13.351], [3.787, 8.585, 21.883], [0.704, 8.519, 19.674], [8.06, 7.066, 18.504], [3.991, 8.425, 18.062], [10.429, 8.668, 23.698], [6.388, 3.786, 20.832], [2.376, 1.59, 23.36], [3.556, 1.548, 21.697], [8.969, 10.059, 14.186], [5.516, 5.722, 20.896], [3.946, 1.282, 18.194], [4.605, 3.366, 21.849], [9.162, 1.405, 21.849], [6.843, 3.229, 17.469], [7.551, 6.558, 15.57], [7.286, 4.741, 22.594], [6.387, 10.489, 20.683], [5.526, 3.794, 18.932], [10.242, 7.018, 21.812], [7.688, 7.731, 23.624], [6.413, 6.605, 22.673], [10.803, 6.621, 17.693], [10.356, 10.16, 21.558], [1.98, 3.54, 21.56], [2.456, 8.636, 23.513], [7.293, 1.999, 21.119], [2.861, 4.914, 19.684], [1.102, 6.911, 23.273], [2.199, 6.8, 21.574], [3.251, 3.017, 17.309], [6.473, 7.348, 19.625], [3.42, 7.976, 19.983], [2.368, 5.015, 23.582], [3.982, 5.036, 17.99], [10.762, 3.75, 17.932], [3.842, 0.437, 16.058], [8.62, 0.093, 17.587], [5.624, 9.182, 19.089], [9.195, 5.228, 21.814], [7.054, 3.095, 15.316], [1.015, 3.322, 19.696], [8.129, 8.223, 13.798], [1.039, 10.441, 19.635], [3.499, 5.161, 21.874], [0.987, 3.373, 23.254], [5.13, 6.568, 18.424], [8.858, 8.528, 22.22], [10.371, 1.408, 23.541], [1.548, 6.828, 19.573], [8.336, 4.539, 16.933], [2.863, 8.517, 16.126], [7.855, 10.321, 22.217], [1.499, 6.742, 16.058], [10.392, 5.199, 23.594], [5.794, 4.297, 13.311], [5.872, 8.376, 21.436], [7.905, 6.954, 21.188], [2.882, 10.114, 18.47], [4.417, 6.751, 22.935], [4.783, 0.009, 22.121], [5.533, 8.266, 16.663], [7.974, 10.196, 19.419], [9.244, 5.51, 18.407], [5.006, 9.394, 14.421], [4.954, 1.276, 19.942], [1.163, 10.258, 23.147], [10.616, 8.217, 14.63], [3.268, 2.726, 12.183], [10.395, 1.718, 20.165], [6.353, 8.204, 15.2], [5.85, 1.053, 15.123], [5.233, 6.552, 14.443], [5.803, 1.521, 17.259], [1.346, 8.552, 13.326], [8.975, 6.635, 14.392], [8.434, 2.024, 17.697], [1.68, 3.334, 11.63], [10.507, 10.039, 12.707], [3.497, 4.863, 13.22], [2.465, 1.828, 19.67], [8.12, 4.523, 19.943], [4.024, 2.942, 14.824], [6.568, 4.951, 15.096], [5.529, 4.721, 16.506], [2.718, 6.766, 17.829], [7.482, 9.815, 15.769], [6.983, 4.645, 12.004], [9.874, 2.981, 16.085], [10.394, 5.736, 15.149]]}, "run_times": ["melt and quench of 2 cells with the learned potential PET-MAD, 64 runs (167 atoms): 3,027 to 7,310 s each on 4 vCPUs (AMD EPYC, Intel Xeon).", "r²SCAN relaxation, 128 runs (167 atoms): 113 to 884 s each on 16 vCPUs (AMD EPYC, Intel Xeon).", "HSE06 single point, 4 runs (167 atoms): 478 to 940 s each on 16 vCPUs (AMD EPYC, Intel Xeon)."]}